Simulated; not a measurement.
{"series": "Core levels after adsorption of Hthd on the metals, nitrides and oxides that meet in selective deposition", "what_changes": "the surface", "about": "These values are gathered from the members' own records, and the series may have further members that aren't given here. A pair of members is compared in the methods that have both. The methods disagree on it if two put it in opposite orders, each by more than any stated margin, and it's otherwise too close to tell if one is within that margin. Signs are counted likewise. A percentage is null where the mean size is within the margin. Agreement between methods doesn't show that they're right.", "quantities": [{"quantity": "O 1s binding energy from the Fermi level, in eV", "methods_and_checks": ["Plane-wave PAW DFT in VASP 6.6.1, as the difference of total energies with and without a core hole, corrected on a surface for the hole's periodic images. Each functional takes the same structure, which r²SCAN+rVV10 in our DFT code relaxed, mostly from a learned potential's proposal. Each element's binding energies are tied to one measured line, so the functionals' agreement on their size shows little, and it's their changes between members that test them. The runs have a frozen core, and on our test molecules r²SCAN's 2p shifts of Al, Si, P and S were on average 6 to 7% larger than all-electron PySCF's, by up to 0.6 eV, and some metals' were off by as large a share or more. A small shift whose initial- and final-state parts nearly cancel can be off by a larger one. A member with unlike atoms of an element gives the sort that its note names. Unless the quantity names an element, that atom can be of another element from one member to the next, as the one that binds comes first. Outside metals each face has its own zero, its vacuum level, so a change of binding energy between faces includes that of their potentials, and spectra wouldn't show it as it stands. Members can differ in their site and coverage, and their own records have the known errors."], "members": [{"member": "bare Cu(111)", "note": "1s of O in Hthd, bonded to C, and to Cu of the surface; its sort is unchecked against measurements", "r²SCAN": 531.35, "RPBE": 531.25, "PBEsol": 531.36}, {"member": "bare Ru(0001)", "note": "1s of O in Hthd, bonded to C, and to Ru of the surface; its sort is unchecked against measurements", "r²SCAN": 530.51, "RPBE": 530.55, "PBEsol": 530.74}, {"member": "Ru(0001), with a quarter layer of O in hcp hollows (2×2)", "note": "1s of O in Hthd, bonded to C, and to Ru of the surface; its sort is unchecked against measurements", "r²SCAN": 531.28, "RPBE": 531.17, "PBEsol": 531.3}, {"member": "bare Mo(110)", "note": "1s of O in Hthd, bonded to C, and to 3 Mo of the surface; its sort is unchecked against measurements", "r²SCAN": 531.53, "RPBE": 531.54, "PBEsol": 531.76}], "agreement": {"margin": 0.1, "all methods": {"on_each_member's_sign": {"agree": 4, "disagree": 0}, "on_each_pair's_order": {"agree": 5, "disagree": 0, "too_close_to_tell": 1}}, "RPBE against r²SCAN": {"on_each_member's_sign": {"agree": 4, "disagree": 0}, "on_each_pair's_order": {"agree": 5, "disagree": 0, "too_close_to_tell": 1}, "mean_difference": -0.04, "mean_absolute_difference_as_percent_of_the_mean_size": 0.0, "mean_absolute_difference_in_changes_between_members_as_percent_of_their_mean_size": 17.9}, "PBEsol against r²SCAN": {"on_each_member's_sign": {"agree": 4, "disagree": 0}, "on_each_pair's_order": {"agree": 5, "disagree": 0, "too_close_to_tell": 1}, "mean_difference": 0.123, "mean_absolute_difference_as_percent_of_the_mean_size": 0.0, "mean_absolute_difference_in_changes_between_members_as_percent_of_their_mean_size": 27.8}}}, {"quantity": "shift from free Hthd's O bonded to C, in eV", "methods_and_checks": ["Plane-wave PAW DFT in VASP 6.6.1, as the difference of total energies with and without a core hole, corrected on a surface for the hole's periodic images. Each functional takes the same structure, which r²SCAN+rVV10 in our DFT code relaxed, mostly from a learned potential's proposal. Each element's binding energies are tied to one measured line, so the functionals' agreement on their size shows little, and it's their changes between members that test them. The runs have a frozen core, and on our test molecules r²SCAN's 2p shifts of Al, Si, P and S were on average 6 to 7% larger than all-electron PySCF's, by up to 0.6 eV, and some metals' were off by as large a share or more. A small shift whose initial- and final-state parts nearly cancel can be off by a larger one. A member with unlike atoms of an element gives the sort that its note names. Unless the quantity names an element, that atom can be of another element from one member to the next, as the one that binds comes first. Outside metals each face has its own zero, its vacuum level, so a change of binding energy between faces includes that of their potentials, and spectra wouldn't show it as it stands. Members can differ in their site and coverage, and their own records have the known errors."], "members": [{"member": "bare Cu(111)", "note": "1s of O in Hthd, bonded to C, and to Cu of the surface; counted from free Hthd's O bonded to C; its sort is unchecked against measurements", "r²SCAN": -0.76, "RPBE": -0.99}, {"member": "bare Ru(0001)", "note": "1s of O in Hthd, bonded to C, and to Ru of the surface; counted from free Hthd's O bonded to C; its sort is unchecked against measurements", "RPBE": -1.43, "PBEsol": -1.17}, {"member": "Ru(0001), with a quarter layer of O in hcp hollows (2×2)", "note": "1s of O in Hthd, bonded to C, and to Ru of the surface; counted from free Hthd's O bonded to C; its sort is unchecked against measurements", "r²SCAN": -0.47, "RPBE": -0.65, "PBEsol": -0.48}, {"member": "bare Mo(110)", "note": "1s of O in Hthd, bonded to C, and to 3 Mo of the surface; counted from free Hthd's O bonded to C; its sort is unchecked against measurements", "RPBE": -0.86, "PBEsol": -0.58}, {"member": "β-Si₃N₄(0001) with 6.0 NH₂ and 6.0 NH per nm²", "note": "1s of O in Hthd (which has no bond to the surface), bonded to C; counted from free Hthd's O bonded to C; its own record has a doubt; its sort is unchecked against measurements. Its energy was slow to settle, probably as electrons drifted into a level that the hole pulls down, so every functional's value may include some or all of that transfer.", "HSE06": -0.64, "PBEsol": -0.69}, {"member": "hydroxylated α-Al₂O₃(0001), with 15.3 bridging OH per nm²", "note": "1s of O in Hthd (which has no bond to the surface), bonded to C; counted from free Hthd's O bonded to C; its sort is unchecked against measurements", "r²SCAN": -0.49, "HSE06": -0.49, "PBEsol": -0.53}, {"member": "hydroxylated monoclinic HfO₂(-111), with 2.3 terminal OH and 2.3 bridging OH per nm²", "note": "1s of O in Hthd, bonded to C, and to Hf of the surface; counted from free Hthd's O bonded to C; its sort is unchecked against measurements", "r²SCAN": 0.39, "HSE06": 0.39, "PBEsol": 0.31}, {"member": "α-cristobalite SiO₂(101) with 4.9 single silanols per nm²", "note": "1s of O in Hthd (which has no bond to the surface), bonded to C; counted from free Hthd's O bonded to C; its sort is unchecked against measurements", "r²SCAN": 0.81, "HSE06": 0.79, "PBEsol": 0.76}, {"member": "α-cristobalite SiO₂(101) with 2.4 OSiMe₃ and 2.4 OH per nm²", "note": "1s of O in Hthd (which has no bond to the surface), bonded to C; counted from free Hthd's O bonded to C; its sort is unchecked against measurements", "r²SCAN": 0.02, "HSE06": 0.0, "PBEsol": -0.03}]}, {"quantity": "C 1s binding energy from the Fermi level, in eV", "methods_and_checks": ["Plane-wave PAW DFT in VASP 6.6.1, as the difference of total energies with and without a core hole, corrected on a surface for the hole's periodic images. Each functional takes the same structure, which r²SCAN+rVV10 in our DFT code relaxed, mostly from a learned potential's proposal. Each element's binding energies are tied to one measured line, so the functionals' agreement on their size shows little, and it's their changes between members that test them. The runs have a frozen core, and on our test molecules r²SCAN's 2p shifts of Al, Si, P and S were on average 6 to 7% larger than all-electron PySCF's, by up to 0.6 eV, and some metals' were off by as large a share or more. A small shift whose initial- and final-state parts nearly cancel can be off by a larger one. A member with unlike atoms of an element gives the sort that its note names. Unless the quantity names an element, that atom can be of another element from one member to the next, as the one that binds comes first. Outside metals each face has its own zero, its vacuum level, so a change of binding energy between faces includes that of their potentials, and spectra wouldn't show it as it stands. Members can differ in their site and coverage, and their own records have the known errors."], "members": [{"member": "bare Cu(111)", "note": "1s of C in Hthd, bonded to O and 2 C; its sort is unchecked against measurements", "r²SCAN": 285.85, "RPBE": 285.69, "PBEsol": 285.83}, {"member": "bare Ru(0001)", "note": "1s of C in Hthd, bonded to O and 2 C, and to Ru of the surface; its sort is unchecked against measurements", "r²SCAN": 284.95, "RPBE": 284.99, "PBEsol": 285.14}, {"member": "Ru(0001), with a quarter layer of O in hcp hollows (2×2)", "note": "1s of C in Hthd, bonded to O and 2 C; its sort is unchecked against measurements", "r²SCAN": 285.66, "RPBE": 285.49, "PBEsol": 285.64}, {"member": "bare Mo(110)", "note": "1s of C in Hthd, bonded to O and 2 C, and to Mo of the surface; its sort is unchecked against measurements", "r²SCAN": 285.15, "RPBE": 285.16, "PBEsol": 285.31}], "agreement": {"margin": 0.1, "all methods": {"on_each_member's_sign": {"agree": 4, "disagree": 0}, "on_each_pair's_order": {"agree": 6, "disagree": 0}}, "RPBE against r²SCAN": {"on_each_member's_sign": {"agree": 4, "disagree": 0}, "on_each_pair's_order": {"agree": 6, "disagree": 0}, "mean_difference": -0.07, "mean_absolute_difference_as_percent_of_the_mean_size": 0.0, "mean_absolute_difference_in_changes_between_members_as_percent_of_their_mean_size": 24.9}, "PBEsol against r²SCAN": {"on_each_member's_sign": {"agree": 4, "disagree": 0}, "on_each_pair's_order": {"agree": 6, "disagree": 0}, "mean_difference": 0.0775, "mean_absolute_difference_as_percent_of_the_mean_size": 0.0, "mean_absolute_difference_in_changes_between_members_as_percent_of_their_mean_size": 25.2}}}, {"quantity": "shift from free Hthd's C bonded to O and 2 C, in eV", "methods_and_checks": ["Plane-wave PAW DFT in VASP 6.6.1, as the difference of total energies with and without a core hole, corrected on a surface for the hole's periodic images. Each functional takes the same structure, which r²SCAN+rVV10 in our DFT code relaxed, mostly from a learned potential's proposal. Each element's binding energies are tied to one measured line, so the functionals' agreement on their size shows little, and it's their changes between members that test them. The runs have a frozen core, and on our test molecules r²SCAN's 2p shifts of Al, Si, P and S were on average 6 to 7% larger than all-electron PySCF's, by up to 0.6 eV, and some metals' were off by as large a share or more. A small shift whose initial- and final-state parts nearly cancel can be off by a larger one. A member with unlike atoms of an element gives the sort that its note names. Unless the quantity names an element, that atom can be of another element from one member to the next, as the one that binds comes first. Outside metals each face has its own zero, its vacuum level, so a change of binding energy between faces includes that of their potentials, and spectra wouldn't show it as it stands. Members can differ in their site and coverage, and their own records have the known errors."], "members": [{"member": "bare Cu(111)", "note": "1s of C in Hthd, bonded to O and 2 C; counted from free Hthd's C bonded to O and 2 C (the mean of 2 such atoms, at 292.26 eV in r²SCAN, which lie from 292.21 to 292.31); its sort is unchecked against measurements", "r²SCAN": -1.56, "RPBE": -1.73, "PBEsol": -1.51}, {"member": "bare Ru(0001)", "note": "1s of C in Hthd, bonded to O and 2 C, and to Ru of the surface; counted from free Hthd's C bonded to O and 2 C (the mean of 2 such atoms, at 292.26 eV in r²SCAN, which lie from 292.21 to 292.31); its sort is unchecked against measurements", "r²SCAN": -2.26, "RPBE": -2.17, "PBEsol": -1.95}, {"member": "Ru(0001), with a quarter layer of O in hcp hollows (2×2)", "note": "1s of C in Hthd, bonded to O and 2 C; counted from free Hthd's C bonded to O and 2 C (the mean of 2 such atoms, at 292.26 eV in r²SCAN, which lie from 292.21 to 292.31); its sort is unchecked against measurements", "r²SCAN": -1.39, "RPBE": -1.52, "PBEsol": -1.32}, {"member": "bare Mo(110)", "note": "1s of C in Hthd, bonded to O and 2 C, and to Mo of the surface; counted from free Hthd's C bonded to O and 2 C (the mean of 2 such atoms, at 292.26 eV in r²SCAN, which lie from 292.21 to 292.31); its sort is unchecked against measurements", "r²SCAN": -2.48, "RPBE": -2.42, "PBEsol": -2.21}, {"member": "β-Si₃N₄(0001) with 6.0 NH₂ and 6.0 NH per nm²", "note": "1s of C in Hthd (which has no bond to the surface), bonded to O and 2 C; counted from free Hthd's C bonded to O and 2 C (the mean of 2 such atoms, at 292.26 eV in r²SCAN, which lie from 292.21 to 292.31); its own record has a doubt; its sort is unchecked against measurements. Its energy was slow to settle, probably as electrons drifted into a level that the hole pulls down, so every functional's value may include some or all of that transfer. Its values, but for PBEsol's, are from a second start, which stops sooner, with less transfer of electrons, and where a transfer is real the first may be the better.", "HSE06": -0.65, "PBEsol": -0.73}, {"member": "hydroxylated α-Al₂O₃(0001), with 15.3 bridging OH per nm²", "note": "1s of C in Hthd (which has no bond to the surface), bonded to O and 2 C; counted from free Hthd's C bonded to O and 2 C (the mean of 2 such atoms, at 292.26 eV in r²SCAN, which lie from 292.21 to 292.31); its own record has a doubt; its sort is unchecked against measurements. Its energy was slow to settle, probably as electrons drifted into a level that the hole pulls down, so every functional's value may include some or all of that transfer. Its values, but for PBEsol's, are from a second start, which stops sooner, with less transfer of electrons, and where a transfer is real the first may be the better.", "HSE06": -0.3, "PBEsol": -0.43}, {"member": "hydroxylated monoclinic HfO₂(-111), with 2.3 terminal OH and 2.3 bridging OH per nm²", "note": "1s of C in Hthd, bonded to O and 2 C; counted from free Hthd's C bonded to O and 2 C (the mean of 2 such atoms, at 292.26 eV in r²SCAN, which lie from 292.21 to 292.31); its own record has a doubt; its sort is unchecked against measurements. Its energy was slow to settle, probably as electrons drifted into a level that the hole pulls down, so every functional's value may include some or all of that transfer.", "HSE06": 0.21, "PBEsol": 0.13}, {"member": "α-cristobalite SiO₂(101) with 4.9 single silanols per nm²", "note": "1s of C in Hthd (which has no bond to the surface), bonded to O and 2 C; counted from free Hthd's C bonded to O and 2 C (the mean of 2 such atoms, at 292.26 eV in r²SCAN, which lie from 292.21 to 292.31); its sort is unchecked against measurements", "r²SCAN": 0.45, "HSE06": 0.42, "PBEsol": 0.41}, {"member": "α-cristobalite SiO₂(101) with 2.4 OSiMe₃ and 2.4 OH per nm²", "note": "1s of C in Hthd (which has no bond to the surface), bonded to O and 2 C; counted from free Hthd's C bonded to O and 2 C (the mean of 2 such atoms, at 292.26 eV in r²SCAN, which lie from 292.21 to 292.31); its sort is unchecked against measurements", "r²SCAN": -0.08, "HSE06": -0.11, "PBEsol": -0.13}]}, {"quantity": "shift from free Hthd's O bonded to H and C, in eV", "methods_and_checks": ["Plane-wave PAW DFT in VASP 6.6.1, as the difference of total energies with and without a core hole, corrected on a surface for the hole's periodic images. Each functional takes the same structure, which r²SCAN+rVV10 in our DFT code relaxed, mostly from a learned potential's proposal. Each element's binding energies are tied to one measured line, so the functionals' agreement on their size shows little, and it's their changes between members that test them. The runs have a frozen core, and on our test molecules r²SCAN's 2p shifts of Al, Si, P and S were on average 6 to 7% larger than all-electron PySCF's, by up to 0.6 eV, and some metals' were off by as large a share or more. A small shift whose initial- and final-state parts nearly cancel can be off by a larger one. A member with unlike atoms of an element gives the sort that its note names. Unless the quantity names an element, that atom can be of another element from one member to the next, as the one that binds comes first. Outside metals each face has its own zero, its vacuum level, so a change of binding energy between faces includes that of their potentials, and spectra wouldn't show it as it stands. Members can differ in their site and coverage, and their own records have the known errors."], "members": [{"member": "bare Cu(111)", "note": "1s of O in Hthd, bonded to H and C; counted from free Hthd's O bonded to H and C; its sort is unchecked against measurements", "r²SCAN": -0.54, "RPBE": -0.75, "PBEsol": -0.6}, {"member": "bare Ru(0001)", "note": "1s of O in Hthd, bonded to H and C, and to Ru of the surface; counted from free Hthd's O bonded to H and C; its sort is unchecked against measurements", "r²SCAN": -1.28, "RPBE": -1.33, "PBEsol": -1.09}, {"member": "Ru(0001), with a quarter layer of O in hcp hollows (2×2)", "note": "1s of O in Hthd, bonded to H and C; counted from free Hthd's O bonded to H and C; its sort is unchecked against measurements", "r²SCAN": -0.34, "RPBE": -0.52, "PBEsol": -0.38}, {"member": "bare Mo(110)", "note": "1s of O in Hthd, bonded to H and C, and to Mo of the surface; counted from free Hthd's O bonded to H and C; its sort is unchecked against measurements", "r²SCAN": -0.09, "PBEsol": 0.01}, {"member": "β-Si₃N₄(0001) with 6.0 NH₂ and 6.0 NH per nm²", "note": "1s of O in Hthd (which has no bond to the surface), bonded to H and C; counted from free Hthd's O bonded to H and C; its sort is unchecked against measurements", "HSE06": -0.65, "PBEsol": -0.7}, {"member": "hydroxylated α-Al₂O₃(0001), with 15.3 bridging OH per nm²", "note": "1s of O in Hthd (which has no bond to the surface), bonded to H and C; counted from free Hthd's O bonded to H and C; its sort is unchecked against measurements", "r²SCAN": -0.21, "HSE06": -0.21, "PBEsol": -0.27}, {"member": "hydroxylated monoclinic HfO₂(-111), with 2.3 terminal OH and 2.3 bridging OH per nm²", "note": "1s of O in Hthd, bonded to H and C, and to Hf of the surface; counted from free Hthd's O bonded to H and C; its sort is unchecked against measurements", "r²SCAN": 0.63, "HSE06": 0.63, "PBEsol": 0.52}, {"member": "α-cristobalite SiO₂(101) with 4.9 single silanols per nm²", "note": "1s of O in Hthd (which has no bond to the surface), bonded to H and C; counted from free Hthd's O bonded to H and C; its sort is unchecked against measurements", "r²SCAN": 0.74, "HSE06": 0.75, "PBEsol": 0.7}, {"member": "α-cristobalite SiO₂(101) with 2.4 OSiMe₃ and 2.4 OH per nm²", "note": "1s of O in Hthd (which has no bond to the surface), bonded to H and C; counted from free Hthd's O bonded to H and C; its sort is unchecked against measurements", "r²SCAN": -0.01, "HSE06": 0.0, "PBEsol": -0.06}]}, {"quantity": "shift from free Hthd's C bonded to 3 H and C, in eV", "methods_and_checks": ["Plane-wave PAW DFT in VASP 6.6.1, as the difference of total energies with and without a core hole, corrected on a surface for the hole's periodic images. Each functional takes the same structure, which r²SCAN+rVV10 in our DFT code relaxed, mostly from a learned potential's proposal. Each element's binding energies are tied to one measured line, so the functionals' agreement on their size shows little, and it's their changes between members that test them. The runs have a frozen core, and on our test molecules r²SCAN's 2p shifts of Al, Si, P and S were on average 6 to 7% larger than all-electron PySCF's, by up to 0.6 eV, and some metals' were off by as large a share or more. A small shift whose initial- and final-state parts nearly cancel can be off by a larger one. A member with unlike atoms of an element gives the sort that its note names. Unless the quantity names an element, that atom can be of another element from one member to the next, as the one that binds comes first. Outside metals each face has its own zero, its vacuum level, so a change of binding energy between faces includes that of their potentials, and spectra wouldn't show it as it stands. Members can differ in their site and coverage, and their own records have the known errors."], "members": [{"member": "bare Cu(111)", "note": "1s of C in Hthd, bonded to 3 H and C; counted from free Hthd's C bonded to 3 H and C (the one at 290.43 eV in r²SCAN, 1.54 Å from its heavy neighbour); its sort is unchecked against measurements. Of its like atoms that share a line, only the one with the hole gives the shift. They differ in the gas, so a step to another member can include a change of atom.", "r²SCAN": -0.88, "RPBE": -1.03, "PBEsol": -0.94}, {"member": "bare Ru(0001)", "note": "1s of C in Hthd, bonded to 3 H and C; counted from free Hthd's C bonded to 3 H and C (the mean of 6 such atoms, at 290.37 eV in r²SCAN, which lie from 290.15 to 290.46); its sort is unchecked against measurements", "r²SCAN": -1.33, "RPBE": -1.44, "PBEsol": -1.29}, {"member": "Ru(0001), with a quarter layer of O in hcp hollows (2×2)", "note": "1s of C in Hthd, bonded to 3 H and C; counted from free Hthd's C bonded to 3 H and C (the mean of 6 such atoms, at 290.37 eV in r²SCAN, which lie from 290.15 to 290.46); its sort is unchecked against measurements", "r²SCAN": -0.31, "RPBE": -0.41, "PBEsol": -0.33}, {"member": "bare Mo(110)", "note": "1s of C in Hthd, bonded to 3 H and C; counted from free Hthd's C bonded to 3 H and C (the one at 290.46 eV in r²SCAN, 1.53 Å from its heavy neighbour); its sort is unchecked against measurements. Of its like atoms that share a line, only the one with the hole gives the shift. They differ in the gas, so a step to another member can include a change of atom.", "r²SCAN": -0.93, "RPBE": -1.06, "PBEsol": -0.9}, {"member": "β-Si₃N₄(0001) with 6.0 NH₂ and 6.0 NH per nm²", "note": "1s of C in Hthd (which has no bond to the surface), bonded to 3 H and C; counted from free Hthd's C bonded to 3 H and C (the one at 290.43 eV in r²SCAN, 1.54 Å from its heavy neighbour); its sort is unchecked against measurements. Of its like atoms that share a line, only the one with the hole gives the shift. They differ in the gas, so a step to another member can include a change of atom.", "r²SCAN": -1.23, "HSE06": -1.22, "PBEsol": -1.27}, {"member": "hydroxylated α-Al₂O₃(0001), with 15.3 bridging OH per nm²", "note": "1s of C in Hthd (which has no bond to the surface), bonded to 3 H and C; counted from free Hthd's C bonded to 3 H and C (the one at 290.46 eV in r²SCAN, 1.53 Å from its heavy neighbour); its sort is unchecked against measurements. Of its like atoms that share a line, only the one with the hole gives the shift. They differ in the gas, so a step to another member can include a change of atom.", "r²SCAN": -0.75, "HSE06": -0.74}, {"member": "hydroxylated monoclinic HfO₂(-111), with 2.3 terminal OH and 2.3 bridging OH per nm²", "note": "1s of C in Hthd, bonded to 3 H and C; counted from free Hthd's C bonded to 3 H and C (the mean of 6 such atoms, at 290.37 eV in r²SCAN, which lie from 290.15 to 290.46); its sort is unchecked against measurements", "r²SCAN": -0.25, "HSE06": -0.24, "PBEsol": -0.31}, {"member": "α-cristobalite SiO₂(101) with 4.9 single silanols per nm²", "note": "1s of C in Hthd (which has no bond to the surface), bonded to 3 H and C; counted from free Hthd's C bonded to 3 H and C (the one at 290.43 eV in r²SCAN, 1.54 Å from its heavy neighbour); its sort is unchecked against measurements. Of its like atoms that share a line, only the one with the hole gives the shift. They differ in the gas, so a step to another member can include a change of atom.", "r²SCAN": -0.15, "HSE06": -0.16}, {"member": "α-cristobalite SiO₂(101) with 2.4 OSiMe₃ and 2.4 OH per nm²", "note": "1s of C in Hthd (which has no bond to the surface), bonded to 3 H and C; the mean of 1 at -0.85 and 5 at -0.30 in r²SCAN; counted from free Hthd's C bonded to 3 H and C (the mean of 3 such atoms, at 290.34 eV in r²SCAN, which lie from 290.15 to 290.43) and free Hthd's C bonded to 3 H and C (the one at 290.46 eV in r²SCAN, 1.53 Å from its heavy neighbour); its sort is unchecked against measurements. Of its like atoms that share a line, only the one with the hole gives the shift. They differ in the gas, so a step to another member can include a change of atom.", "r²SCAN": -0.39, "HSE06": -0.38, "PBEsol": -0.44}]}, {"quantity": "shift from free Hthd's C bonded to H and 2 C, in eV", "methods_and_checks": ["Plane-wave PAW DFT in VASP 6.6.1, as the difference of total energies with and without a core hole, corrected on a surface for the hole's periodic images. Each functional takes the same structure, which r²SCAN+rVV10 in our DFT code relaxed, mostly from a learned potential's proposal. Each element's binding energies are tied to one measured line, so the functionals' agreement on their size shows little, and it's their changes between members that test them. The runs have a frozen core, and on our test molecules r²SCAN's 2p shifts of Al, Si, P and S were on average 6 to 7% larger than all-electron PySCF's, by up to 0.6 eV, and some metals' were off by as large a share or more. A small shift whose initial- and final-state parts nearly cancel can be off by a larger one. A member with unlike atoms of an element gives the sort that its note names. Unless the quantity names an element, that atom can be of another element from one member to the next, as the one that binds comes first. Outside metals each face has its own zero, its vacuum level, so a change of binding energy between faces includes that of their potentials, and spectra wouldn't show it as it stands. Members can differ in their site and coverage, and their own records have the known errors."], "members": [{"member": "bare Cu(111)", "note": "1s of C in Hthd, bonded to H and 2 C; counted from free Hthd's C bonded to H and 2 C; its sort is unchecked against measurements", "r²SCAN": -0.54, "RPBE": -0.76, "PBEsol": -0.62}, {"member": "bare Ru(0001)", "note": "1s of C in Hthd, bonded to H and 2 C, and to Ru of the surface; counted from free Hthd's C bonded to H and 2 C; its sort is unchecked against measurements", "r²SCAN": -0.48, "RPBE": -0.53, "PBEsol": -0.32}, {"member": "Ru(0001), with a quarter layer of O in hcp hollows (2×2)", "note": "1s of C in Hthd, bonded to H and 2 C; counted from free Hthd's C bonded to H and 2 C; its sort is unchecked against measurements", "RPBE": -0.52, "PBEsol": -0.39}, {"member": "bare Mo(110)", "note": "1s of C in Hthd, bonded to H and 2 C, and to 2 Mo of the surface; counted from free Hthd's C bonded to H and 2 C; its sort is unchecked against measurements", "r²SCAN": -0.83, "RPBE": -0.87}, {"member": "β-Si₃N₄(0001) with 6.0 NH₂ and 6.0 NH per nm²", "note": "1s of C in Hthd (which has no bond to the surface), bonded to H and 2 C; counted from free Hthd's C bonded to H and 2 C; its sort is unchecked against measurements", "r²SCAN": -0.65, "HSE06": -0.63, "PBEsol": -0.68}, {"member": "hydroxylated α-Al₂O₃(0001), with 15.3 bridging OH per nm²", "note": "1s of C in Hthd (which has no bond to the surface), bonded to H and 2 C; counted from free Hthd's C bonded to H and 2 C; its sort is unchecked against measurements", "r²SCAN": -0.33, "HSE06": -0.32, "PBEsol": -0.38}, {"member": "hydroxylated monoclinic HfO₂(-111), with 2.3 terminal OH and 2.3 bridging OH per nm²", "note": "1s of C in Hthd, bonded to H and 2 C; counted from free Hthd's C bonded to H and 2 C; its sort is unchecked against measurements", "r²SCAN": 0.22, "HSE06": 0.24, "PBEsol": 0.15}, {"member": "α-cristobalite SiO₂(101) with 4.9 single silanols per nm²", "note": "1s of C in Hthd (which has no bond to the surface), bonded to H and 2 C; counted from free Hthd's C bonded to H and 2 C; its sort is unchecked against measurements", "r²SCAN": 0.48, "HSE06": 0.48, "PBEsol": 0.44}, {"member": "α-cristobalite SiO₂(101) with 2.4 OSiMe₃ and 2.4 OH per nm²", "note": "1s of C in Hthd (which has no bond to the surface), bonded to H and 2 C; counted from free Hthd's C bonded to H and 2 C; its sort is unchecked against measurements", "r²SCAN": -0.05, "HSE06": -0.05, "PBEsol": -0.1}]}, {"quantity": "shift from free Hthd's C bonded to 4 C, in eV", "methods_and_checks": ["Plane-wave PAW DFT in VASP 6.6.1, as the difference of total energies with and without a core hole, corrected on a surface for the hole's periodic images. Each functional takes the same structure, which r²SCAN+rVV10 in our DFT code relaxed, mostly from a learned potential's proposal. Each element's binding energies are tied to one measured line, so the functionals' agreement on their size shows little, and it's their changes between members that test them. The runs have a frozen core, and on our test molecules r²SCAN's 2p shifts of Al, Si, P and S were on average 6 to 7% larger than all-electron PySCF's, by up to 0.6 eV, and some metals' were off by as large a share or more. A small shift whose initial- and final-state parts nearly cancel can be off by a larger one. A member with unlike atoms of an element gives the sort that its note names. Unless the quantity names an element, that atom can be of another element from one member to the next, as the one that binds comes first. Outside metals each face has its own zero, its vacuum level, so a change of binding energy between faces includes that of their potentials, and spectra wouldn't show it as it stands. Members can differ in their site and coverage, and their own records have the known errors."], "members": [{"member": "bare Cu(111)", "note": "1s of C in Hthd, bonded to 4 C; counted from free Hthd's C bonded to 4 C (the one at 290.72 eV in r²SCAN, 1.53, 1.53, 1.54 and 1.54 Å from its heavy neighbours); its sort is unchecked against measurements. Of its like atoms that share a line, only the one with the hole gives the shift. They differ in the gas, so a step to another member can include a change of atom.", "r²SCAN": -0.38, "RPBE": -0.55, "PBEsol": -0.45}, {"member": "bare Ru(0001)", "note": "1s of C in Hthd, bonded to 4 C; the mean of 1 at -0.81 and 1 at -0.69 in r²SCAN; counted from free Hthd's C bonded to 4 C (the one at 290.72 eV in r²SCAN, 1.53, 1.53, 1.54 and 1.54 Å from its heavy neighbours) and free Hthd's C bonded to 4 C (the one at 290.98 eV in r²SCAN, 1.51, 1.53, 1.54 and 1.54 Å from its heavy neighbours); its sort is unchecked against measurements", "r²SCAN": -0.75, "RPBE": -0.83, "PBEsol": -0.68}, {"member": "Ru(0001), with a quarter layer of O in hcp hollows (2×2)", "note": "1s of C in Hthd, bonded to 4 C; counted from free Hthd's C bonded to 4 C (the one at 290.98 eV in r²SCAN, 1.51, 1.53, 1.54 and 1.54 Å from its heavy neighbours); its sort is unchecked against measurements. Of its like atoms that share a line, only the one with the hole gives the shift. They differ in the gas, so a step to another member can include a change of atom.", "r²SCAN": -0.23, "RPBE": -0.34, "PBEsol": -0.26}, {"member": "bare Mo(110)", "note": "1s of C in Hthd, bonded to 4 C; counted from free Hthd's C bonded to 4 C (the one at 290.72 eV in r²SCAN, 1.53, 1.53, 1.54 and 1.54 Å from its heavy neighbours); its sort is unchecked against measurements. Of its like atoms that share a line, only the one with the hole gives the shift. They differ in the gas, so a step to another member can include a change of atom.", "r²SCAN": -0.64, "RPBE": -0.72, "PBEsol": -0.57}, {"member": "β-Si₃N₄(0001) with 6.0 NH₂ and 6.0 NH per nm²", "note": "1s of C in Hthd (which has no bond to the surface), bonded to 4 C; counted from free Hthd's C bonded to 4 C (the one at 290.72 eV in r²SCAN, 1.53, 1.53, 1.54 and 1.54 Å from its heavy neighbours); its sort is unchecked against measurements. Of its like atoms that share a line, only the one with the hole gives the shift. They differ in the gas, so a step to another member can include a change of atom.", "r²SCAN": -0.79, "HSE06": -0.78, "PBEsol": -0.82}, {"member": "hydroxylated α-Al₂O₃(0001), with 15.3 bridging OH per nm²", "note": "1s of C in Hthd (which has no bond to the surface), bonded to 4 C; the mean of 1 at -0.49 and 1 at -0.30 in r²SCAN; counted from free Hthd's C bonded to 4 C (the one at 290.72 eV in r²SCAN, 1.53, 1.53, 1.54 and 1.54 Å from its heavy neighbours) and free Hthd's C bonded to 4 C (the one at 290.98 eV in r²SCAN, 1.51, 1.53, 1.54 and 1.54 Å from its heavy neighbours); its sort is unchecked against measurements", "r²SCAN": -0.39, "HSE06": -0.39, "PBEsol": -0.44}, {"member": "hydroxylated monoclinic HfO₂(-111), with 2.3 terminal OH and 2.3 bridging OH per nm²", "note": "1s of C in Hthd, bonded to 4 C; counted from free Hthd's C bonded to 4 C (the one at 290.72 eV in r²SCAN, 1.53, 1.53, 1.54 and 1.54 Å from its heavy neighbours); its sort is unchecked against measurements. Of its like atoms that share a line, only the one with the hole gives the shift. They differ in the gas, so a step to another member can include a change of atom.", "r²SCAN": 0.12, "HSE06": 0.13, "PBEsol": 0.06}, {"member": "α-cristobalite SiO₂(101) with 4.9 single silanols per nm²", "note": "1s of C in Hthd (which has no bond to the surface), bonded to 4 C; counted from free Hthd's C bonded to 4 C (the one at 290.72 eV in r²SCAN, 1.53, 1.53, 1.54 and 1.54 Å from its heavy neighbours); its sort is unchecked against measurements. Of its like atoms that share a line, only the one with the hole gives the shift. They differ in the gas, so a step to another member can include a change of atom.", "r²SCAN": 0.32, "HSE06": 0.32, "PBEsol": 0.28}, {"member": "α-cristobalite SiO₂(101) with 2.4 OSiMe₃ and 2.4 OH per nm²", "note": "1s of C in Hthd (which has no bond to the surface), bonded to 4 C; counted from free Hthd's C bonded to 4 C (the one at 290.72 eV in r²SCAN, 1.53, 1.53, 1.54 and 1.54 Å from its heavy neighbours); its sort is unchecked against measurements. Of its like atoms that share a line, only the one with the hole gives the shift. They differ in the gas, so a step to another member can include a change of atom.", "r²SCAN": -0.23, "HSE06": -0.23, "PBEsol": -0.28}], "agreement": {"margin": 0.1, "all methods": {"on_each_member's_sign": {"agree": 8, "disagree": 0, "too_close_to_tell": 1}, "on_each_pair's_order": {"agree": 33, "disagree": 0, "too_close_to_tell": 3}}, "PBEsol against r²SCAN": {"on_each_member's_sign": {"agree": 8, "disagree": 0, "too_close_to_tell": 1}, "on_each_pair's_order": {"agree": 33, "disagree": 0, "too_close_to_tell": 3}, "mean_difference": -0.0211, "mean_absolute_difference_as_percent_of_the_mean_size": 12.2, "mean_absolute_difference_in_changes_between_members_as_percent_of_their_mean_size": 12.6}, "HSE06 against r²SCAN": {"on_each_member's_sign": {"agree": 5, "disagree": 0}, "on_each_pair's_order": {"agree": 10, "disagree": 0}, "mean_difference": 0.004, "mean_absolute_difference_as_percent_of_the_mean_size": 1.1, "mean_absolute_difference_in_changes_between_members_as_percent_of_their_mean_size": 1.1}, "RPBE against r²SCAN": {"on_each_member's_sign": {"agree": 4, "disagree": 0}, "on_each_pair's_order": {"agree": 6, "disagree": 0}, "mean_difference": -0.11, "mean_absolute_difference_as_percent_of_the_mean_size": 22.0, "mean_absolute_difference_in_changes_between_members_as_percent_of_their_mean_size": 16.5}}}, {"quantity": "shift from the substrate's own line, of a surface atom that the species has changed, in eV", "methods_and_checks": ["Plane-wave PAW DFT in VASP 6.6.1, as the difference of total energies with and without a core hole, corrected on a surface for the hole's periodic images. Each functional takes the same structure, which r²SCAN+rVV10 in our DFT code relaxed, mostly from a learned potential's proposal. Each element's binding energies are tied to one measured line, so the functionals' agreement on their size shows little, and it's their changes between members that test them. The runs have a frozen core, and on our test molecules r²SCAN's 2p shifts of Al, Si, P and S were on average 6 to 7% larger than all-electron PySCF's, by up to 0.6 eV, and some metals' were off by as large a share or more. A small shift whose initial- and final-state parts nearly cancel can be off by a larger one. A member with unlike atoms of an element gives the sort that its note names. Unless the quantity names an element, that atom can be of another element from one member to the next, as the one that binds comes first. Outside metals each face has its own zero, its vacuum level, so a change of binding energy between faces includes that of their potentials, and spectra wouldn't show it as it stands. Members can differ in their site and coverage, and their own records have the known errors."], "members": [{"member": "bare Cu(111)", "note": "2p3/2 of surface Cu bonded to 9 Cu, and to O of the species; its sort is unchecked against measurements", "r²SCAN": -0.33, "PBEsol": -0.36}, {"member": "bare Ru(0001)", "note": "3d5/2 of surface Ru bonded to 9 Ru, and to O of the species; its sort is unchecked against measurements", "r²SCAN": -0.28, "RPBE": -0.28, "PBEsol": -0.24}, {"member": "Ru(0001), with a quarter layer of O in hcp hollows (2×2)", "note": "3d5/2 of surface Ru bonded to O and 9 Ru, and to O of the species; its sort is unchecked against measurements", "r²SCAN": 0.1, "RPBE": 0.08, "PBEsol": 0.1}, {"member": "bare Mo(110)", "note": "3d5/2 of surface Mo bonded to 10 Mo, and to O of the species; its sort is unchecked against measurements", "r²SCAN": -0.12, "RPBE": -0.13, "PBEsol": -0.12}, {"member": "hydroxylated monoclinic HfO₂(-111), with 2.3 terminal OH and 2.3 bridging OH per nm²", "note": "4f7/2 of surface Hf bonded to 6 O, and to O of the species; its sort is unchecked against measurements", "r²SCAN": 0.14, "HSE06": 0.16, "PBEsol": 0.15}]}, {"quantity": "O 1s binding energy from the clean face's vacuum level, in eV", "methods_and_checks": ["Plane-wave PAW DFT in VASP 6.6.1, as the difference of total energies with and without a core hole, corrected on a surface for the hole's periodic images. Each functional takes the same structure, which r²SCAN+rVV10 in our DFT code relaxed, mostly from a learned potential's proposal. Each element's binding energies are tied to one measured line, so the functionals' agreement on their size shows little, and it's their changes between members that test them. The runs have a frozen core, and on our test molecules r²SCAN's 2p shifts of Al, Si, P and S were on average 6 to 7% larger than all-electron PySCF's, by up to 0.6 eV, and some metals' were off by as large a share or more. A small shift whose initial- and final-state parts nearly cancel can be off by a larger one. A member with unlike atoms of an element gives the sort that its note names. Unless the quantity names an element, that atom can be of another element from one member to the next, as the one that binds comes first. Outside metals each face has its own zero, its vacuum level, so a change of binding energy between faces includes that of their potentials, and spectra wouldn't show it as it stands. Members can differ in their site and coverage, and their own records have the known errors."], "members": [{"member": "β-Si₃N₄(0001) with 6.0 NH₂ and 6.0 NH per nm²", "note": "1s of O in Hthd (which has no bond to the surface), bonded to C; its own record has a doubt; its sort is unchecked against measurements. Its energy was slow to settle, probably as electrons drifted into a level that the hole pulls down, so every functional's value may include some or all of that transfer.", "HSE06": 536.28, "PBEsol": 536.39}, {"member": "hydroxylated α-Al₂O₃(0001), with 15.3 bridging OH per nm²", "note": "1s of O in Hthd (which has no bond to the surface), bonded to C; its sort is unchecked against measurements", "r²SCAN": 536.48, "HSE06": 536.44, "PBEsol": 536.55}, {"member": "hydroxylated monoclinic HfO₂(-111), with 2.3 terminal OH and 2.3 bridging OH per nm²", "note": "1s of O in Hthd, bonded to H and C, and to Hf of the surface; its sort is unchecked against measurements", "r²SCAN": 538.94, "HSE06": 538.91, "PBEsol": 538.86}, {"member": "α-cristobalite SiO₂(101) with 4.9 single silanols per nm²", "note": "1s of O in Hthd (which has no bond to the surface), bonded to C; its sort is unchecked against measurements", "r²SCAN": 537.77, "HSE06": 537.72, "PBEsol": 537.84}, {"member": "α-cristobalite SiO₂(101) with 2.4 OSiMe₃ and 2.4 OH per nm²", "note": "1s of O in Hthd (which has no bond to the surface), bonded to C; its sort is unchecked against measurements", "r²SCAN": 536.98, "HSE06": 536.93, "PBEsol": 537.05}]}, {"quantity": "C 1s binding energy from the clean face's vacuum level, in eV", "methods_and_checks": ["Plane-wave PAW DFT in VASP 6.6.1, as the difference of total energies with and without a core hole, corrected on a surface for the hole's periodic images. Each functional takes the same structure, which r²SCAN+rVV10 in our DFT code relaxed, mostly from a learned potential's proposal. Each element's binding energies are tied to one measured line, so the functionals' agreement on their size shows little, and it's their changes between members that test them. The runs have a frozen core, and on our test molecules r²SCAN's 2p shifts of Al, Si, P and S were on average 6 to 7% larger than all-electron PySCF's, by up to 0.6 eV, and some metals' were off by as large a share or more. A small shift whose initial- and final-state parts nearly cancel can be off by a larger one. A member with unlike atoms of an element gives the sort that its note names. Unless the quantity names an element, that atom can be of another element from one member to the next, as the one that binds comes first. Outside metals each face has its own zero, its vacuum level, so a change of binding energy between faces includes that of their potentials, and spectra wouldn't show it as it stands. Members can differ in their site and coverage, and their own records have the known errors."], "members": [{"member": "β-Si₃N₄(0001) with 6.0 NH₂ and 6.0 NH per nm²", "note": "1s of C in Hthd (which has no bond to the surface), bonded to O and 2 C; its own record has a doubt; its sort is unchecked against measurements. Its energy was slow to settle, probably as electrons drifted into a level that the hole pulls down, so every functional's value may include some or all of that transfer. Its values, but for PBEsol's, are from a second start, which stops sooner, with less transfer of electrons, and where a transfer is real the first may be the better.", "HSE06": 291.81, "PBEsol": 291.53}, {"member": "hydroxylated α-Al₂O₃(0001), with 15.3 bridging OH per nm²", "note": "1s of C in Hthd (which has no bond to the surface), bonded to O and 2 C; its own record has a doubt; its sort is unchecked against measurements. Its energy was slow to settle, probably as electrons drifted into a level that the hole pulls down, so every functional's value may include some or all of that transfer. Its values, but for PBEsol's, are from a second start, which stops sooner, with less transfer of electrons, and where a transfer is real the first may be the better.", "HSE06": 292.16, "PBEsol": 291.84}, {"member": "hydroxylated monoclinic HfO₂(-111), with 2.3 terminal OH and 2.3 bridging OH per nm²", "note": "1s of C in Hthd, bonded to O and 2 C; its own record has a doubt; its sort is unchecked against measurements. Its energy was slow to settle, probably as electrons drifted into a level that the hole pulls down, so every functional's value may include some or all of that transfer.", "HSE06": 292.66, "PBEsol": 292.39}, {"member": "α-cristobalite SiO₂(101) with 4.9 single silanols per nm²", "note": "1s of C in Hthd (which has no bond to the surface), bonded to O and 2 C; its sort is unchecked against measurements", "r²SCAN": 292.71, "HSE06": 292.87, "PBEsol": 292.68}, {"member": "α-cristobalite SiO₂(101) with 2.4 OSiMe₃ and 2.4 OH per nm²", "note": "1s of C in Hthd (which has no bond to the surface), bonded to O and 2 C; its sort is unchecked against measurements", "r²SCAN": 292.18, "HSE06": 292.34, "PBEsol": 292.14}]}]}